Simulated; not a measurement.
{"formula": "Rb3TaS4", "space_group": "Pnma", "property": "lattice thermal conductivity", "of": {"temperature_K": 600}, "method": {"name": "the phonons' Boltzmann equation with three-phonon, four-phonon and isotope scattering, and wave-like tunnelling between branches, on forces from r²SCAN+rVV10", "program": "The DFT code, phono3py 4.13 and FourPhonon 1.3, with our own scripts for the force constants", "known_error": "In our tests near 300 K, some in PBEsol, crystals that were too anharmonic for this method or had imaginary modes came out at 0.3 to 4 times the measured value."}, "notes": ["The crystal is taken as perfectly ordered, and any mixing of its elements on one kind of site, as in a solid solution, would usually lower the conductivity, and greatly if their masses differ widely.", "An element's sites are numbered in the order in which the structure lists them.", "Wavevectors q are in the reciprocal axes of the conventional cell.", "The values leave out spin–orbit coupling.", "The remaining notes are on the crystal's structure and ground state.", "The gap in r²SCAN+rVV10 is typically 20 to 30% too narrow, by our tests."], "caution": "Some of these results are doubtful; see the notes after them.", "structure": {"cell": {"a": 9.559, "b": 10.975, "c": 9.601}, "sites": [["Rb", "4c", 0.1422, 0.25, 0.0853], ["Rb", "8d", 0.0509, 0.5419, 0.29], ["Ta", "4c", 0.2179, 0.25, 0.5159], ["S", "4c", -0.0015, 0.25, 0.4226], ["S", "4c", 0.1999, 0.25, 0.7516], ["S", "8d", 0.1672, 0.5786, 0.9494]], "relaxed_in": "r²SCAN+rVV10", "starting_structure": "a calculated one from the Materials Project"}, "values": {"conductivity_W_per_m_K": null}, "ground_state": {"method": "r²SCAN+rVV10", "program": "dft", "energy_above_hull_meV_per_atom": 0, "magnetic_order": "none"}, "notes_on_the_results": {"notes": ["The conductivity isn't settled, since at 600 K the calculated widths of its phonons are on average 16.7% of their frequencies, counting none as over 100%, and we trust this perturbation theory only up to 8%. Without four-phonon scattering, whose calculated rates are unsure once they are so high, the mean width would be 9.5%. The fitted force constants give no imaginary phonon.", "The solution itself came to 0.26 W/(m K), as a mean over directions. That and the figures below may be far off, and count as no values. In our tests, crystals that were too anharmonic mostly came out at 0.4 to 0.9 times their measured conductivities, but CuI at 4 times. The force constants were fitted to the forces in 46 randomly displaced supercells, with Born charges found by perturbation theory with r²SCAN.", "By direction, the solution came to 0.26 W/(m K) along a, 0.28 along b and 0.24 along c.", "The heat capacity is 1.29 MJ/(m³ K). In displacements as large as classical thermal motion's, the cubic forces are 28% of the harmonic ones. The strongest bonds set that figure, which says little of a loosely held atom. Over all the modes, most of which carry little heat, the phonons' widths are on average 16.7% of their frequencies, and would be 9.5% without four-phonon scattering. Four-phonon collisions make 33% of the scattering of those that carry the heat.", "Half of the heat is carried by phonons below 26 cm⁻¹, and nine tenths below 81, in a spectrum that reaches 448 and whose widest gap runs from 191 to 414. Half is carried by free paths of over 1.6 nm, in modes that hold 0.87% of the heat capacity. Half is carried by phonons that are faster than 1.3 km/s, and half by those that live longer than 1.2 ps. These medians follow whichever modes still carry the heat, so more scattering can raise them.", "By frequency, in steps of 20 cm⁻¹ from zero, the shares of the heat are 37, 31, 16, 7, 5 and 1%, with 4% above 120. By branch, counted from the lowest at each wavevector, the first 6 carry 9, 30, 16, 5, 3 and 2%, and the other 90 together 36%.", "These are the 8 modes with the largest shares of the heat on this mesh of 125 wavevectors, each with its number of equivalent wavevectors, its frequency, speed and lifetime, and their joint share: branch 2 at q = (1/5, 0, 0), ×2, 11 cm⁻¹, 1.6 km/s, 18 ps, 8.0%; branch 2 at q = (0, 0, 1/5), ×2, 11 cm⁻¹, 1.5 km/s, 17 ps, 7.1%; branch 3 at q = (0, 0, 1/5), ×2, 20 cm⁻¹, 2.7 km/s, 3.9 ps, 5.1%; branch 3 at q = (0, 1/5, 0), ×2, 16 cm⁻¹, 2.6 km/s, 3.9 ps, 3.8%; branch 2 at q = (1/5, 0, 1/5), ×4, 17 cm⁻¹, 1.7 km/s, 3.2 ps, 2.7%; branch 2 at q = (1/5, 1/5, 0), ×4, 14 cm⁻¹, 1.5 km/s, 2.9 ps, 2.0%; branch 2 at q = (0, 1/5, 0), ×2, 10 cm⁻¹, 1.6 km/s, 5.3 ps, 2.0%; branch 4 at q = (1/5, 0, 1/5), ×4, 28 cm⁻¹, 2.6 km/s, 0.86 ps, 1.7%. The modes nearest Γ also stand for the longer waves that the mesh misses, so their shares, and those of the lowest frequencies, depend on the mesh. The four-phonon rates are sampled at random, so the lifetime and share of a mode that is scattered mostly that way can be far off.", "It would be 24% higher without four-phonon scattering, the same with one isotope of each element, and the same by relaxation times. Tunnelling between modes gives 72% of it, or 0.19 W/(m K), which is left out of the shares of the heat above. Our own correction for the longest sound waves, which phono3py's mesh samples poorly, gives 5% of the conductivity. In grains of 100 nm, whose walls scatter every phonon, it is 0.25 W/(m K), or 96% as much. That includes 0.19 W/(m K) of tunnelling, which was calculated again with the walls' scattering added to the modes' widths. Of the heat in those grains, tunnelling aside, half is carried below 28 cm⁻¹ and nine tenths below 83, and the lowest three branches carry 51%. With tunnelling, the conductivity within such a grain is 0.25 W/(m K) along a, 0.28 along b and 0.23 along c. Tunnelling isn't calculated again for the mean values without four-phonon scattering and with one isotope of each element, but is held at 0.19 W/(m K).", "By the fitted force constants, the lowest optical mode at Γ is 24 cm⁻¹, moving the atoms mostly along b, with 72% of its kinetic energy on Rb (58% on Rb1 and 14% on Rb2), 14% on Ta and 14% on S (13% on S3); and the lowest mode of the waves that double the cell, at q = (1/2, 0, 1/2), is 19 cm⁻¹, moving the atoms mostly along b, with 59% of its kinetic energy on Rb (40% on Rb1 and 19% on Rb2), 21% on S (17% on S3) and 20% on Ta. Under 40 cm⁻¹ the fit can be off by tens of cm⁻¹, and can hide a weak instability. A mode can be low because its atoms are heavy, so these shares needn't show which atom is held most loosely.", "At 600 K its phonons are strongly damped. Heat then also shifts their frequencies, which is left out, and can change the value by a third or more.", "A separate calculation of its harmonic spectrum, by frozen waves, found no imaginary mode at its own wavevectors."]}, "run_times": {"this_property": ["Drawing of randomly displaced supercells: 2 s on 4 vCPUs (AMD EPYC).", "r²SCAN+rVV10 single point, 50 runs: from 17 s (128 atoms, 2 k-points) to 1.9 min (160 atoms, 2×2×2 k-mesh) on 16 vCPUs, summing to 32 min.", "r²SCAN DFPT permittivity and Born charges with their ground state (32 atoms, 3×3×3 k-mesh, further k-points of its own for the field's response): 38 s on 16 vCPUs (AMD EPYC).", "phono3py and FourPhonon, phonon Boltzmann transport with three-phonon scattering and randomly sampled four-phonon processes, after a fit of force constants to given forces (32 atoms, 125 three-phonon q-points): 5.0 min on 16 vCPUs (AMD EPYC).", "Together these used 10 vCPU-hours."]}}